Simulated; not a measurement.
{"formula": "Ca4PtIn", "space_group": "C2/c", "property": "optical response and colour of a metal", "method": {"name": "r²SCAN", "program": "dft", "known_error": "In our tests on 21 metals, its reflectance near 633 nm missed the measured one by 4 percentage points in the median, but by 19 to 28 in copper, TiN and AuAl₂, and in an earlier test by 38 in VN."}, "notes": ["The spectrum is that of independent particles, without local fields or spin–orbit coupling. The free electrons' damping isn't calculated, but taken as 0.1 eV. The transitions between bands are smeared by 0.1 eV, and their lifetimes, which would smooth peaks and dips, are left out.", "A reflectance is a flat surface's at normal incidence, and the colour is that of its mirror reflection in daylight. They and ε are means over polarisations. The film is free-standing and has that mean ε, and the sunlight is AM1.5G. The sphere is far smaller than the wavelength, and a value for a range is a mean over photon energy.", "The lowest plasmon is taken as the first energy at which ε₁ rises through zero with an ε₂ under 2, or under 5 if that zero is sharp. The strongest peak of energy loss can lie far higher. Over 8 eV ε₁ often grazes zero, so the plasmon can be many eV wide, and another zero could have counted. Its energy hasn't been tested against measurement."], "structure": {"cell": {"a": 9.146, "b": 13.954, "c": 6.032, "beta": 110.63}, "sites": [["Ca", "8f", 0.1151, 0.17, 0.062], ["Ca", "8f", 0.2099, 0.4293, 0.3517], ["Pt", "4e", 0, 0.0012, 0.25], ["In", "4e", 0, 0.6322, 0.25]], "relaxed_in": "r²SCAN", "starting_structure": "a calculated one from the Alexandria database"}, "values": {"unscreened_plasma_energy_of_free_electrons_eV": 2.47, "least_unscreened_plasma_energy_over_polarisations_eV": 2.2, "polarisation_of_plasmon_and_onset": "in the direction in which the crystal conducts best", "lowest_plasmon_eV": 9.9, "interband_onset_eV": null, "reflectance_percent": {"450 nm": 55, "550 nm": 61, "633 nm": 63, "650 nm": 63}, "permittivity_at_633_nm": {"ε1": -8.4, "ε2": 12}, "interband_ε2": {"0.5 eV": 55, "0.75 eV": 47, "1 eV": 36, "1.25 eV": 24, "1.5 eV": 19, "2 eV": 11, "3 eV": 3.4, "5 eV": 4.1}, "plasmonic_quality_−ε1/ε2_at_633_nm": 0.7, "colour_CIELAB": {"L*": 82, "a*": -1, "b*": 5, "C*": 6}, "sunlight_absorbed_by_an_opaque_piece_percent": 38, "daylight_through_a_10_nm_film_percent": 41, "width_of_hyperbolic_range_eV": 0.0, "absorption_of_a_small_sphere_in_water_um2_per_um3": {"400 to 700 nm": 40, "700 to 1350 nm": 6.4}, "mean_interband_ε2_from_800_to_2500_nm": 36}, "ground_state": {"method": "r²SCAN", "program": "dft", "energy_above_hull_meV_per_atom": 57, "magnetic_order": "none"}, "notes_on_the_results": {"notes": ["The free electrons' plasma energy is 2.47 eV (2.7 nearly perpendicular to the bc plane, 2.5 along b and 2.2 at 5° from c). The plasmon is given for light polarised in the direction in which the crystal conducts best. That polarisation's ε₁ first rises through zero at 3.15 eV, but with an ε₂ of 2.9 that is too damped to count as a plasmon. With such a loss a zero counts only if its width is under a fifth of its energy, and this one's width is 0.68 eV. The lowest zero that is sharp, or has little loss, is the plasmon at 9.90 eV.", "Up to 8 eV, the mean ε₂ of the transitions between bands has a local peak of 6.0 at 4.5 eV. For light polarised in the direction in which the crystal conducts best, the ε₂ of the transitions between bands is already over 1 at 0.3 eV, the lowest energy that is looked at, so no onset is given. A clear window, in which it stays under 1 just above the plasmon, is looked for only where the plasmon lies under 5 eV.", "At 633 nm, depending on the polarisation, the reflectance runs from 59 to 67%, a contrast of 8 points.", "Between 0.5 and 5 eV, a small sphere of it in water absorbs with its most prominent peak at 3.00 eV, where its cross-section for each volume is 77 μm² per μm³ and ε is −2.3 + 2.9i for the polarisation that absorbs most. The sphere's plasmon needs ε₁ near −3.5 and a small ε₂.", "From 3.15 eV to 4.64 eV, ε₁ is negative for one polarisation and positive for another, and that is the widest of several such stretches. But to count as hyperbolic it has to be larger in size than ε₂ in both, and no such range is 0.05 eV wide. Within that stretch it comes nearest at 3.51 eV, where ε is −2.1 + 3.4i along c and 2.2 + 3.5i perpendicular to the bc plane."]}, "run_times": {"this_property": ["r²SCAN single point with independent-particle optics (12 atoms, 175 k-points, 221 bands, k·p interpolation between the k-points): 81 s on 16 vCPUs (AMD EPYC)."]}}